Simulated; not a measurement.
{"formula": "ErPtGe2", "space_group": "Immm", "property": "orbital make-up of the electronic states", "method": {"name": "r²SCAN, with Löwdin's projections of the states", "program": "our DFT code", "known_error": "In our tests on 61 crystals, our DFT code and VASP agreed within 0.05 eV on a centre and 1 point on a share nine times in ten, but another choice of orbitals often changes a share by 10 to 60% of itself, and typically moves a centre by 0.1 eV, or by 0.3 for an early metal's d and 0.7 for a metal's p."}, "notes": ["Our DFT code projects the states on free atoms' orbitals, made orthogonal by Löwdin's method, and our own script averages over energy, so counts and shares are approximate.", "A shell's centre is the mean energy of the middle 80% of its filled states, over all its element's atoms, and its marks are the means around their 10% and 90% points. Its count includes its share of the bonds, so a formally empty shell has one too.", "Energies are from the Fermi level, and states are counted down to −12 eV, or −17 for Er 5d, Ge 4s and Ge 4p. A shell may have gaps between its marks, so its centre is a mean and needn't be a level. Weight in a distant band can pull a mark far out, and the centre too.", "Densities of states are of both spins, and are converged to about 5%, except beside narrow peaks and in dips. Those at the Fermi level are averaged over about 0.1 eV, so beside a steep edge they take in its tail.", "The rest of the states lies in shells that aren't named, such as most elements' outer s, or in no orbital, as between the atoms. Most metals' empty p shells aren't projected on, so their neighbours' counts and shares take in part of that weight.", "The d shell of Er is wide enough to take in part of the neighbours' states, so its weight in the filled states and at the Fermi level can be too high.", "These states are calculated without spin–orbit coupling, which would split Pt 5d.", "The remaining notes are on the crystal's structure and ground state.", "Er is calculated as trivalent, with its 4f electrons held in the core, so their moment and levels are left out. Its PAW file is pslibrary's, regenerated with an added f projector that was set by agreement with VASP.", "The ground state's values with spin–orbit coupling are our DFT code's without it, plus the changes that VASP finds in r²SCAN, since our DFT code can't add it with our PAW files that hold 4f electrons in the core."], "structure": {"cell": {"a": 4.278, "b": 8.661, "c": 16.394}, "sites": [["Er", "4g", 0, 0.2363, 0], ["Er", "4i", 0, 0, 0.2001], ["Pt", "8l", 0, 0.2479, 0.3526], ["Ge", "4i", 0, 0, 0.4279], ["Ge", "4j", 0.5, 0, 0.0736], ["Ge", "8l", 0, 0.3497, 0.2024]], "relaxed_in": "r²SCAN", "starting_structure": "a measured one from the Crystallography Open Database"}, "values": {"filled_shells": {"Er 5d": {"electrons_per_atom": 2.1, "centre_eV": -3.22, "lower_mark_eV": -9.1, "upper_mark_eV": -0.6}, "Pt 5d": {"electrons_per_atom": 8.9, "centre_eV": -4.53, "lower_mark_eV": -6.4, "upper_mark_eV": -2.5}, "Ge 4s": {"electrons_per_atom": 1.4, "centre_eV": -9.35, "lower_mark_eV": -11.7, "upper_mark_eV": -3.4}, "Ge 4p": {"electrons_per_atom": 2.8, "centre_eV": -3.88, "lower_mark_eV": -7.8, "upper_mark_eV": -1.1}}, "states_at_the_fermi_level_per_eV_per_atom": 0.26, "mean_states_per_eV_per_atom_in_ranges_from_the_fermi_level": {"−1.5 to 0 eV": 0.35, "−0.3 to 0 eV": 0.26, "0 to 0.3 eV": 0.27, "0 to 1.5 eV": 0.3}, "shares_at_the_fermi_level_percent": {"Ge 4p": 36, "Er 5d": 35, "Pt 5d": 14, "Ge 4s": 6, "the rest": 9}, "states_at_the_fermi_level_per_eV_per_atom_of_its_element": {"Er 5d": 0.37, "Pt 5d": 0.14, "Ge 4s": 0.029, "Ge 4p": 0.19}}, "ground_state": {"method": "r²SCAN", "program": "our DFT code", "energy_above_hull_meV_per_atom": 21, "magnetic_order_without_4f_moments": "none"}, "notes_on_the_results": {"notes": ["Within 1.5 eV of the Fermi level the density of states, per eV and atom and averaged over about 0.1 eV, is highest (0.59) at −1.45 eV. Within 1.5 eV of the Fermi level it is lowest (0.22) at +0.50 eV."]}, "run_times": {"this_property": ["Our DFT code, r²SCAN single point with density of states (16 atoms, 9×9×9 k-mesh, 16×16×16 k-mesh for the density of states): 2.8 min on 16 vCPUs (AMD EPYC)."]}}